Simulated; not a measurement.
{"formula": "Zr3TiO8", "space_group": "I-42m", "property": "vacancy", "of": {"defect": "O vacancy", "site": ["O", "8i", 0.2222, 0.2222, 0.4085], "charge": 0}, "method": {"name": "r²SCAN supercell, relaxed in a fixed cell", "program": "dft", "known_error": "In 25 pure metals the vacancy's energy was 0.3 eV from the measured one on average and up to 1.1 eV off, and O's in twelve oxides 0.8 eV and up to 1.9; no alloy or metallic compound was checked, and of magnetic compounds only two oxides, whose O vacancies were 0.3 and 0.9 eV too high."}, "notes": ["It is in a supercell of 96 atoms that repeats every 10.1 Å.", "In the compound the chemical potential of O is at most its element's, and wherever it is lower, the vacancy costs less by as much.", "Only the neutral defect was calculated, though in a crystal with a gap a charged one may cost less.", "An element's sites are numbered in the order in which the structure lists them.", "The remaining notes are on the crystal's structure and ground state.", "In a wide-gap oxide of Ti, V, Nb, Ta, Mo or W, the gap in r²SCAN is typically 0 to 15% below the measured edge of absorption, by our tests."], "values": {"formation_energy_with_its_atom_put_in_its_element_eV": 5.91, "the_same_with_no_atom_moved_eV": 6.19, "element_as": "O₂ molecules", "change_of_net_moment_muB": 0.0}, "structure": {"cell": {"a": 5.041, "c": 10.462}, "sites": [["Zr", "2a", 0, 0, 0], ["Zr", "4d", 0, 0.5, 0.25], ["Ti", "2b", 0, 0, 0.5], ["O", "8i", 0.2073, 0.2073, 0.1572], ["O", "8i", 0.2222, 0.2222, 0.4085]], "relaxed_in": "r²SCAN", "starting_structure": "a calculated one from the Materials Project"}, "ground_state": {"method": "r²SCAN", "program": "dft", "energy_above_hull_meV_per_atom": 22, "magnetic_order": "none"}, "notes_on_the_results": {"notes": ["Of the sites that DFT relaxed, the cheapest is O2.", "Relaxing moves the nearest atoms: 1 Ti by 0.15 Å inwards; 1 Zr by 0.06 Å outwards.", "The crystal's gap in r²SCAN is 3.88 eV, and the vacancy leaves 2.0 electrons in it, about 2.9 eV above the valence band.", "A learned potential (PET-OMat) gave DFT its first guesses, and found no other low minimum by pushing the atoms around this vacancy. Also relaxed: O1, 0.19 eV higher (its largest move is O's 0.19 Å and its highest filled level lies about 2.7 eV above the valence band)."]}, "run_times": {"this_property": ["The learned potential PET-OMat, relaxations of a supercell with a vacancy (95 atoms, 2 defect positions): 62 s on 16 vCPUs (Intel Xeon).", "r²SCAN relaxation in a fixed cell, 3 runs (9 k-points): from 58 s (96 atoms, 6 steps) to 1.8 min (95 atoms, 10 steps) on 16 vCPUs (AMD EPYC), summing to 4.2 min.", "r²SCAN single point, 7 runs (95 atoms): from 27 s (9 k-points) to 2.5 min (9 k-points, spin-polarised) on 16 vCPUs (AMD EPYC), summing to 7.7 min.", "r²SCAN single point, 2 runs (12 atoms): 8 s (72 k-points) and 9 s (128 k-points) on 4 vCPUs (AMD EPYC).", "Together these used 3.5 vCPU-hours.", "Its runs, timed or not, include those on the perfect crystal, but not any shared ones behind its element's energy."]}}